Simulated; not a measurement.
{"formula": "Co2B", "space_group": "I4/mcm", "property": "surface energy and work function", "of": {"face": "(1 0 1)", "termination": "Co, with B at 0.26 Å beneath it as cut"}, "method": {"name": "r²SCAN on a slab", "program": "dft", "known_error": "In our r²SCAN tests on four faces of Fe and Ni, work functions were 0.25 to 1.0 eV too low, and Fe's mean surface energy matched measurement; other magnets' are untested."}, "notes": ["The slab was started in the crystal's magnetic order, and no other was tried at the face.", "The surface stress is rough: in our test on one face of a metal, it went from 0.8 to 1.9 N/m with the mesh and the thickness.", "The moments are sizes, for each element's outermost atoms, however deep those lie. Each is within a sphere whose radius is about 0.4 of its atom's shortest bond, so a change in that bond at the face changes the value by that alone.", "The cut breaks 56.1 Co–Co (2.35 to 2.70 Å), 25.0 Co–B (2.12 Å) and 6.2 B–B (2.13 Å) bonds per nm², for the two new faces together.", "The slab is bare and stoichiometric. A learned potential (PET-OMat) chose its cut and starting positions, from which r²SCAN relaxed it. A reconstruction may have been missed, and no other thickness was tried.", "The remaining notes are on the crystal's structure and ground state.", "r²SCAN puts the magnetic metals Cr, Fe and Co too low in energy beside many of their compounds, so one that has been made can seem unstable, most of all where that element is among its competing phases.", "r²SCAN can give a metal moments that are too large, or that the real one lacks, and can choose the wrong order."], "structure": {"cell": {"a": 4.925, "c": 4.256}, "sites": [["Co", "8h", 0.1688, 0.6688, 0], ["B", "4a", 0, 0, 0.25]], "relaxed_in": "r²SCAN", "starting_structure": "a measured one from the Crystallography Open Database", "slab": {"atoms": 24, "thickness_A": 12.9, "surface_cell": {"a": 4.08, "b": 4.08, "gamma": 105.8}}}, "values": {"surface_energy_J_per_m2": 2.79, "work_function_eV": 4.41, "tensile_surface_stress_averaged_over_directions_N_per_m": 2.5, "outer_atoms_move_out_from_slab_middle_A": {"Co": -0.06}, "moment_within_spheres_of_topmost_atoms_μB": {"Co": 1.66}, "their_moment_within_spheres_in_the_crystal_μB": {"Co": 1.43}}, "ground_state": {"method": "r²SCAN", "program": "dft", "energy_above_hull_meV_per_atom": 9, "magnetic_order": "ferromagnetic"}, "run_times": {"this_property": ["The learned potential PET-OMat, first guess at the structure, which DFT may not use (6 atoms): 9 s on 4 vCPUs (AMD EPYC).", "The learned potential PET-OMat, screening and relaxations of candidate slabs, 3 runs (at most 96 atoms): from 23 s (1 face) to 2.5 min (13 faces) on 16 vCPUs, summing to 3.4 min.", "r²SCAN relaxation in a fixed cell, 3 runs (spin-polarised, cell with vacuum): from 1.7 min (18 atoms, 81 k-points, 4 steps) to 7.3 min (36 atoms, 54 k-points, 7 steps) on 16 vCPUs (AMD EPYC), summing to 16 min.", "r²SCAN single point, 6 runs (spin-polarised): from 76 s (6 atoms, 4,116 k-points) to 9.4 min (36 atoms, 126 k-points, cell with vacuum) on 16 vCPUs, summing to 21 min.", "Together these used 11 vCPU-hours.", "These runs were for 3 cuts of its faces together."]}}